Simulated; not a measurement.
{"formula": "Ca3Be2TiSi2As6O20", "space_group": "P-3c1", "property": "electric field gradients and quadrupole couplings", "method": {"name": "r²SCAN", "program": "dft", "known_error": "In our tests on 74 crystals, 83 quadrupole couplings of various elements lay typically 10% from the measured ones, and within 25% four times in five, though small ones can be far off."}, "notes": ["The gradients are for atoms at rest. Vzz is the tensor's principal value of largest size. A coupling is the size of eQVzz/h, for the isotope's tabulated quadrupole moment Q (Stone, IAEA, INDC(NDS)-0833, 2021). A site's number counts its element's sites in the structure's order.", "The remaining notes are on the crystal's structure and ground state.", "The gap in r²SCAN is typically 20 to 30% too narrow, by our tests."], "structure": {"cell": {"a": 8.323, "c": 15.299}, "sites": [["Ca", "6f", 0.407, 0, 0.25], ["Be", "4d", "1/3", "2/3", 0.1314], ["Ti", "2a", 0, 0, 0.25], ["Si", "4d", "1/3", "2/3", 0.4269], ["As", "12g", 0.0186, 0.297, 0.6041], ["O", "4d", "1/3", "2/3", 0.0295], ["O", "12g", 0.1082, 0.2217, 0.3241], ["O", "12g", 0.1287, 0.5315, 0.8831], ["O", "12g", 0.1844, 0.4638, 0.6751]], "relaxed_in": "r²SCAN", "starting_structure": "a calculated one from the Materials Project"}, "values": {"sites": {"Ca": {"Vzz_1e21_V_per_m2": 1.52, "asymmetry": 0.39, "isotope": "43Ca", "quadrupole_coupling_size_MHz": 1.5, "highest_NQR_line_MHz": 0.317}, "Be": {"Vzz_1e21_V_per_m2": -0.093, "asymmetry": 0.0, "isotope": "9Be", "quadrupole_coupling_size_MHz": 0.119, "highest_NQR_line_MHz": 0.059}, "Ti": {"Vzz_1e21_V_per_m2": -1.32, "asymmetry": 0.0, "isotope": "49Ti", "quadrupole_coupling_size_MHz": 7.91, "highest_NQR_line_MHz": 1.69}, "Si": {"Vzz_1e21_V_per_m2": -2.99, "asymmetry": 0.0}, "As": {"Vzz_1e21_V_per_m2": -28.1, "asymmetry": 0.48, "Vzz_axis": "at 50° to its shortest bond (to O)", "isotope": "75As", "quadrupole_coupling_size_MHz": 212, "highest_NQR_line_MHz": 110}, "O1": {"Vzz_1e21_V_per_m2": 6.26, "asymmetry": 0.0, "isotope": "17O", "quadrupole_coupling_size_MHz": 3.87, "highest_NQR_line_MHz": 1.16}, "O2": {"Vzz_1e21_V_per_m2": 9.55, "asymmetry": 0.34, "isotope": "17O", "quadrupole_coupling_size_MHz": 5.91, "highest_NQR_line_MHz": 1.74}, "O3": {"Vzz_1e21_V_per_m2": 8.8, "asymmetry": 0.68, "isotope": "17O", "quadrupole_coupling_size_MHz": 5.45, "highest_NQR_line_MHz": 1.52}, "O4": {"Vzz_1e21_V_per_m2": 9.93, "asymmetry": 0.11, "isotope": "17O", "quadrupole_coupling_size_MHz": 6.15, "highest_NQR_line_MHz": 1.84}}}, "ground_state": {"method": "r²SCAN", "program": "dft", "energy_above_hull_meV_per_atom": 0, "magnetic_order": "none"}, "notes_on_the_results": {"notes": ["By Löwdin's projections, As's p orbital along the axis of Vzz holds 1.00 electrons, and the two across it 0.56 each on average. These counts move charge from anions to cations, so they compare only between sites with like neighbours, and to about 0.03 electron. In our tests such counts followed large changes of a gradient, but not always those of about 10%."]}, "run_times": {"this_property": ["r²SCAN single point with electric field gradients (68 atoms, 75 k-points): 40 s on 16 vCPUs (Intel Xeon).", "r²SCAN single point (68 atoms, 75 k-points): 84 s on 16 vCPUs (Intel Xeon).", "Together these used 33 vCPU-minutes."]}}